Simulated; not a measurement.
{"formula": "LuRh2", "space_group": "Fd-3m", "property": "an error bar on a formation energy", "method": {"name": "BEEF-vdW's ensemble, starting from the crystal as relaxed in r²SCAN", "program": "VASP 6.6.1", "settings": {"compare": "elements"}, "run_in": "BEEF-vdW", "as_run": ["Energies in BEEF-vdW, by VASP. Each spread is one standard deviation over its ensemble of functionals, with the structures and densities held.", "The crystal was relaxed again in BEEF-vdW, without spin, as its ground state had no moments, and its volume grew by 4.0%."], "by_quantity": ["formation energy: BEEF-vdW, with its ensemble's spread"], "in_general": "The crystal, its elements and competing phases are relaxed in BEEF-vdW, a trained functional with an ensemble of variants (Wellendorff et al., 2012). Of our 124 nonmagnetic compounds, 65% had a measured enthalpy within one spread. BEEF-vdW's formation enthalpies were 0.18 eV per atom too shallow for insulators, 0.12 for carbides, nitrides and borides, and about right for intermetallics. The spread misses errors that all variants share, as in NiO. VASP gives the energies, their parts, forces and stresses, and ASE makes the ensemble's members from the parts. Our own scripts step the structures to their minima, take differences between phases, and work out the members' spread and shares."}, "notes": ["Energies in BEEF-vdW, by VASP. Each spread is one standard deviation over its ensemble of functionals, with the structures and densities held.", "It wasn't set against any competing phase."], "values": {"formation_energy_in_BEEF-vdW_in_eV_per_atom": -0.725, "spread_of_the_formation_energy_over_BEEF-vdW's_ensemble_in_eV_per_atom": 0.064}, "structure": {"origin_choice": 2, "cell": {"a": 7.415}, "sites": [["Lu", "8a", 0.125, 0.125, 0.125], ["Rh", "16d", 0.5, 0.5, 0.5]], "relaxed_in": "r²SCAN", "starting_structure": "a measured one from the Crystallography Open Database"}, "notes_on_the_results": {"notes": ["The crystal was relaxed again in BEEF-vdW, without spin, as its ground state had no moments, and its volume grew by 4.0%.", "Formation energy: −0.725 eV per atom, with a spread of 0.064, from hcp Lu (space group P6_3/mmc) and fcc Rh (space group Fm-3m)."], "on_the_method": {"uncertainty_of_the_calculation": {"formation energy": "0.06 eV per atom"}}}, "run_times": {"this_calculation": ["VASP, BEEF-vdW single point, 2 runs (6 atoms): 24 s (4×4×4 k-mesh, light settings) and 54 s (432 k-points) on 16 vCPUs (Intel Xeon).", "The learned potential PET-OMat, finite-difference Hessian to precondition DFT's relaxation (6 atoms): 10 s on 4 vCPUs (AMD EPYC).", "VASP, BEEF-vdW relaxation (6 atoms, 6×6×6 k-mesh, 4 steps): 3.0 min on 16 vCPUs (Intel Xeon).", "VASP, BEEF-vdW single point with its error ensemble, 3 runs: from 28 s (1 atom, 20×20×20 k-mesh) to 73 s (2 atoms, 2,250 k-points) on 16 vCPUs (AMD EPYC), summing to 2.8 min.", "Together these used 1.9 vCPU-hours."]}}